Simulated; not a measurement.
{"formula": "SrLaY2Fe", "space_group": "P4/mmm", "property": "magnetocrystalline anisotropy and orbital moments", "method": {"name": "r²SCAN with spin–orbit coupling, in the projected form, by second variation, summed by tetrahedra", "program": "dft", "known_error": "On 20 ferromagnetic metals in our tests, given their measured structures and orders, it had the measured easy direction for 16 and the anisotropy constant within a factor of two for 10, but another order can reverse its sign. r²SCAN has no unique form for spins that can tilt. On 60 random magnets with small cells, in the DFT code but with smearing, older PAW data and coarser k-meshes, the spin–orbit part in its multicollinear form, which we trust less, differed from the projected form's by a median of 21%, and had the other sign for 6. In the projected form, second variation came within 10% of self-consistent runs for 56 of the 58 of those that had both."}, "notes": ["In the calculated order, spins are opposed in all of the Fe–Fe pairs at 5.49 Å and in none at 5.58 Å. The real crystal's pattern can be another.", "The anisotropy is for 0 K, and includes the dipolar energy. We haven't tested the orbital moments against measurements.", "The remaining notes are on the crystal's structure and ground state.", "r²SCAN puts the magnetic metals Cr, Fe and Co too low in energy beside many of their compounds, so one that has been made can seem unstable, most of all where that element is among its competing phases.", "r²SCAN can give a metal moments that are too large, or that the real one lacks, and can choose the wrong order."], "structure": {"cell": {"a": 5.577, "c": 5.488}, "sites": [["Sr", "1a", 0, 0, 0], ["La", "1c", 0.5, 0.5, 0], ["Y", "2e", 0, 0.5, 0.5], ["Fe", "1d", 0.5, 0.5, 0.5]], "relaxed_in": "r²SCAN", "starting_structure": "a calculated one from the Alexandria database"}, "values": {"anisotropy_constant_MJ_per_m3": -0.19, "anisotropy_energy_meV_per_magnetic_atom": -0.21, "easy_plane_at_right_angles_to": "c", "direction_is_clear_of_the_k_point_error": true, "orbital_moments_μB": {"spins along c": {"Y": -0.012, "Fe": 0.043}, "spins along a": {"Y": -0.009, "Fe": 0.04}}}, "ground_state": {"method": "r²SCAN", "program": "dft", "energy_above_hull_meV_per_atom": 193, "magnetic_order": "antiferromagnetic"}, "notes_on_the_results": {"notes": ["Spin–orbit coupling is added to the collinear state by second variation. In r²SCAN the spin moments within atomic spheres are Y ±0.24, Fe ±1.73 μB.", "The spins lie in the plane at right angles to c. Along c they cost 0.206 meV per magnetic atom more, so K = −0.194 MJ/m³, to within about 0.011 from the k-points and how they are summed.", "In meV per magnetic atom, the energy along a less that along c is made of −0.188 from spin–orbit coupling in second variation with smearing, −0.023 from removing the smearing and +0.005 from the dipolar fields between the atoms (without a sample's shape). Half the change in each element's spin–orbit energy is Sr +0.053, La −0.242, Y +0.009, Fe +0.002. That splits what two elements cause together equally between them, and would add up to the first part if second order were exact.", "Orbital moments are means over a site's atoms, projected on orthogonalised (Löwdin) atomic orbitals, in second variation, and positive where parallel to the atom's spin.", "The dipolar part is summed over the spin density of the run without spin–orbit coupling. It leaves out each atom's field on itself, taking an atom to be all the points that lie nearest to it. With touching spheres as the atoms, it would be +0.006 meV per magnetic atom, in place of +0.005.", "In its projected form, r²SCAN sees the spin density only along the direction that is being tested, so a tilt of the spins away from that direction has no exchange field.", "The finest k-mesh has 1,024 points. The directions' energies are summed on it by tetrahedra, which have no smearing but converge more slowly with the k-mesh. The density, the spin and orbital moments and the elements' shares have a Gaussian smearing of 0.1 eV. The PAW data and the cutoff, of 561 eV, are the defaults of the DFT code."]}, "run_times": {"this_property": ["r²SCAN single point (10 atoms, 128 k-points, spin-polarised): 1.9 min on 4 vCPUs (Intel Xeon).", "NumPy and SciPy, dipolar sum over the spin density: 15 s on 4 vCPUs (Intel Xeon).", "r²SCAN single point with force-theorem magnetic anisotropy, continued from the converged state, 2 runs (10 atoms, 128 k-points, spin-polarised): 5.5 min and 17 min (1,024-point k-mesh for the non-self-consistent bands) on 4 vCPUs (Intel Xeon).", "Together these used 1.7 vCPU-hours."]}}